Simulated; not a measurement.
{"formula": "MgInMoF6", "space_group": "P-31c", "property": "magnetic ground state among collinear orders", "method": {"name": "r²SCAN+U (U = 2.7 eV on Mo)", "program": "dft", "known_error": "On oxides and halides with a U in our tests, it told rightly whether a magnet has a net moment or is an antiferromagnet in 158 of 184, missed measured ordered moments by 0.3 μB on average, and gave an order to 10 of 11 that really have none. Its competing phases and elements may have used one too. Put on one zero, their energies agreed within 0.13 meV per atom in nine of ten, but about one magnetic run in fifty ended in another state."}, "notes": ["The moments are spins alone, and a site's is that within a sphere whose radius is about 0.4 of its atom's shortest bond. That holds only a third to three quarters of a 4d or 5d ion's spin.", "The gap in r²SCAN+U may be too narrow, but a U on Mo or W can also open a gap in a crystal that is really a metal."], "caution": "Some of these results are doubtful; see the notes after them.", "values": {"magnetic_order": "ferromagnetic", "kind_of_order_is_decided_in_this_method": false, "net_moment_μB_per_formula_unit": 3.0, "magnetisation_T": 0.23, "site_moments_μB": {"Mo": 1.76}, "list_of_orders": [{"order": "spins opposed in 2/3 of the Mo–Mo pairs at 5.45 Å and 2/3 at 6.69 Å", "energy_meV_per_magnetic_atom": -0.1}, {"order": "spins opposed in 2/3 of the Mo–Mo pairs at 5.45 Å and half at 6.69 Å", "energy_meV_per_magnetic_atom": 0.0}, {"order": "spins opposed in 2/3 of the Mo–Mo pairs at 5.45 Å and 1/3 at 6.69 Å", "energy_meV_per_magnetic_atom": 0.0}, {"order": "parallel spins", "energy_meV_per_magnetic_atom": 0}]}, "structure": {"cell": {"a": 5.454, "c": 11.801}, "sites": [["Mg", "2c", "1/3", "2/3", 0.25], ["In", "2b", 0, 0, 0], ["Mo", "2d", "2/3", "1/3", 0.25], ["F", "12i", 0.0101, 0.3722, 0.1595]], "relaxed_in": "r²SCAN+U (U = 2.7 eV on Mo)", "starting_structure": "a calculated one from the Alexandria database"}, "ground_state": {"method": "r²SCAN+U", "program": "dft", "energy_above_hull_meV_per_atom": 72}, "notes_on_the_results": {"notes": ["By their coarse meshes of k-points, the list's energies can be several meV off.", "The lowest orders that were compared lie within 1 meV per magnetic atom of each other, so in this method the crystal would order only below about 10 K, if at all, unless other pairs of spins couple more strongly.", "The lowest calculated mixture of competing phases rests on the fitted energy of Mo, with which that metal's compounds are usually off by 0.1 eV for each of its atoms, and seldom by over 0.3. Alloys and other metal-rich compounds of Mo are left out in r²SCAN+U, and one of them might lower the mixture.", "The magnetic order is undecided, since the lowest states are too close to rank with confidence. One of them has opposed spins and no net moment, and the values are for another.", "This is the lowest state found from seven collinear starts. The list's distances and energies, per Mo, are from rougher runs with fewer k-points, on the structure relaxed from parallel spins. The differences below zero are too small for those runs to tell, and weren't followed up. The gap depends on the order: in r²SCAN+U and on the same k-points, another state, with opposed spins and no net moment, has a gap that is 0.20 eV wider. The list leaves out further states, from 0.0 up."]}}